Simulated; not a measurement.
{"formula": "Tb2Ni2In", "space_group": "P4/mbm", "property": "plasma frequency and Fermi velocity", "method": {"name": "r²SCAN", "program": "Our DFT code and BoltzTraP2 26.3.1", "known_error": "In our tests on 28 metals, its plasma frequencies missed the measured ones by 13% in the median and were mostly too high, most of all in the magnets Fe and FeSn, at 1.7 and 2.6 times the measured."}, "notes": ["BoltzTraP2 interpolated the bands from 4641 irreducible k-points. The sums over the Fermi surface are at 300 K, without spin–orbit coupling. The plasma frequency is Drude's, unscreened. All electrons are taken to have one mean free path λ, which isn't calculated. Correlations that make electrons heavier are left out.", "The remaining notes are on the crystal's structure and ground state.", "A real form can lie above another if it is made at high pressure or temperature. DFT can also misrank two forms, as r²SCAN puts rutile above anatase, and hcp Co above bcc.", "Tb is calculated as trivalent, with its 4f electrons held in the core, so their moment and levels are left out. Its PAW file is pslibrary's, regenerated with an added f projector that was set by agreement with VASP."], "structure": {"cell": {"a": 7.372, "c": 3.643}, "sites": [["Tb", "4g", 0.1764, 0.6764, 0], ["Ni", "4h", 0.3822, 0.8822, 0.5], ["In", "2b", 0, 0, 0.5]], "relaxed_in": "r²SCAN", "starting_structure": "a calculated one from the Materials Project"}, "values": {"plasma_frequency_eV": 3.89, "rms_fermi_velocity_1e5_m_per_s": 4.45, "resistivity_times_mean_free_path_1e-16_ohm_m2": 15.5, "lowest_plasma_frequency_eV": 3.58, "highest_plasma_frequency_eV": 4.45, "resistivity_times_mean_free_path_along_best_axis_1e-16_ohm_m2": 12.8, "resistivity_times_mean_free_path_along_worst_axis_1e-16_ohm_m2": 17.4}, "ground_state": {"method": "r²SCAN", "program": "our DFT code", "energy_above_hull_meV_per_atom": 28, "magnetic_order_without_4f_moments": "none"}, "notes_on_the_results": {"notes": ["The plasma frequency is 3.58 eV in the ab plane and 4.45 along c, with a root mean square of 3.89. On their own k-mesh, these sums have 0.58 states per eV and atom at the Fermi level.", "The resistivity times λ is 17.4 × 10⁻¹⁶ Ω m² in the ab plane and 12.8 along c, with a harmonic mean of 15.5.", "The remaining notes are on the crystal's structure and ground state.", "The crystal lies 28 meV per atom above another structure of this formula, one from the Materials Project in space group Cmmm."]}, "run_times": {"this_property": ["Our DFT code, r²SCAN single point with band energies (10 atoms, 216 k-points, bands at 54 k-points): 20 s on 4 vCPUs (AMD EPYC).", "Our DFT code, r²SCAN single point with band energies, 14 runs (10 atoms, 216 k-points): from 11 s (bands at 120 k-points) to 33 s (bands at 1,161 k-points) on 16 vCPUs (AMD EPYC), summing to 5.5 min.", "BoltzTraP2, band interpolation and Boltzmann transport, 5 runs (10 atoms): from 3 s (10 bands, 54 irreducible k-points) to 23 s (12 bands, 1,755 irreducible k-points) on 4 vCPUs (AMD EPYC), summing to 44 s.", "BoltzTraP2, band interpolation and Boltzmann transport (10 atoms, 12 bands, 4,641 irreducible k-points): 2.0 min on 32 vCPUs (AMD EPYC).", "Together these used 2.6 vCPU-hours."]}}